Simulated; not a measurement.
{"formula": "CdZnS2", "space_group": "P-4m2", "property": "spin–orbit splittings at the band edges", "method": {"name": "r²SCAN with spin–orbit coupling", "program": "dft", "known_error": "In our tests on 11 semiconductors with no atom heavier than tellurium, r²SCAN's split-off energies were typically 5% under the measured ones (in Carrier and Wei, arXiv:cond-mat/0403409), while its gaps are usually too narrow, and its spin splittings have had only one test against measurement (Sakano et al., arXiv:1205.3005)."}, "notes": ["The bands, and so the gap, were made self-consistent with spin–orbit coupling, with no atom moved.", "The remaining notes are on the crystal's structure and ground state.", "The gap in r²SCAN is typically 20 to 30% too narrow, by our tests."], "values": {"r²SCAN_gap_without_the_coupling_eV": 1.93, "r²SCAN_gap_with_the_coupling_eV": 1.91, "valence_top_at": "Γ", "conduction_bottom_at": "Γ", "valence_spin_splitting_meV": 0, "valence_spin_splitting_coefficient_α_eV_Å": "under 0.05", "conduction_spin_splitting_meV": 0, "conduction_spin_splitting_coefficient_α_eV_Å": "under 0.05"}, "structure": {"cell": {"a": 3.953, "c": 5.709}, "sites": [["Cd", "1a", 0, 0, 0], ["Zn", "1c", 0.5, 0.5, 0.5], ["S", "2g", 0, 0.5, 0.276]], "relaxed_in": "r²SCAN", "starting_structure": "a calculated one from the Materials Project"}, "ground_state": {"method": "r²SCAN", "program": "dft", "energy_above_hull_meV_per_atom": 20, "magnetic_order": "none"}, "notes_on_the_results": {"notes": ["Without the coupling, the valence edge at Γ has three levels within 174 meV. With it, the second pair of levels there lies 28 meV lower than the first, and the third 195 meV lower. The closest fit to one threefold level has a split-off energy of 48 meV. That doesn't count as a value, since unrelated levels can fit so small an energy by chance.", "Without the coupling, the conduction edge isn't a threefold level that lies clear of the other bands, so it gets no split-off energy.", "Spins at the valence edge: the band's two branches lie within 1 meV of each other. Near Γ they have no splitting that is linear in k, or one with a coefficient under 0.05 eV Å.", "Spins at the conduction edge: the band's two branches lie within 1 meV of each other. Near Γ they have no splitting that is linear in k, or one with a coefficient under 0.05 eV Å.", "The remaining notes are on the crystal's structure and ground state.", "Another structure of this formula, one built by analogy in space group I-42d, lies 12 meV per atom below the crystal."]}, "run_times": {"this_property": ["r²SCAN+SOC single point with band energies (4 atoms, 96 k-points, with a search for the band edges): 70 s on 4 vCPUs (AMD EPYC)."]}}